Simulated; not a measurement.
{"formula": "NaPN2", "space_group": "I-42d", "property": "band gap", "method": {"name": "HSE06, without phonons or spin–orbit coupling, but for the values that name the coupling", "program": "dft"}, "notes": ["HSE06's band edges were sought on its k-mesh, at points where the ground state's bands lie at or near their edges, and where its own levels pointed to a narrower gap. So a place that symmetry doesn't fix is usually taken from those bands, and is only rough.", "Coordinates of k are in the reciprocal axes of the conventional cell.", "The remaining notes are on the crystal's structure and ground state.", "The measured crystal that matches it was made under high pressure, and may be only metastable at normal pressure."], "values": {"band_gap_eV": 6.16, "gap_type": "indirect", "valence_top_at": "near k = (0.37, 0.37, 0)", "conduction_bottom_at": "Γ", "least_direct_gap_eV": 6.33, "least_direct_gap_at": "Γ", "band_gap_with_spin_orbit_eV": 6.16}, "structure": {"cell": {"a": 4.959, "c": 6.983}, "sites": [["Na", "4a", 0, 0, 0], ["P", "4b", 0, 0, 0.5], ["N", "8d", 0.3741, 0.25, 0.125]], "relaxed_in": "r²SCAN", "starting_structure": "a measured one from the Crystallography Open Database"}, "ground_state": {"method": "r²SCAN", "program": "dft", "energy_above_hull_meV_per_atom": 0, "band_gap_eV": 5.3, "magnetic_order": "none"}, "notes_on_the_results": {"notes": ["Spin–orbit coupling doesn't change the gap in r²SCAN on this structure, and so is taken not to change HSE06's."], "on_the_method": {"known_error": "In our tests on 19 crystals other than halides to which it gave over 6 eV, HSE06 missed the measured gap, mostly an edge of absorption, by 0.65 eV on average, and was usually too narrow."}}, "run_times": {"this_property": ["HSE06 single point with band energies (8 atoms, 75 k-points, bands at 5 k-points): 10 s on 16 vCPUs (AMD EPYC).", "r²SCAN+SOC single point with band energies (8 atoms, 5×5×5 k-mesh, with a search for the band edges over many further k-points): 8 s on 16 vCPUs (AMD EPYC).", "Together these used 4.8 vCPU-minutes.", "Of these, the runs added for a study of the band edges with spin–orbit coupling (methods run: r²SCAN+SOC) used 2.1 vCPU-minutes.", "A calculation may also rest on runs that weren't added for it."]}}